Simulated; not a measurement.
{"formula": "BaCrSbO6", "space_group": "P312", "property": "band gap and magnetic moments under pressure", "method": {"name": "r²SCAN+U (U = 1 eV on Cr), from cells of slightly less and more volume with the shape and atoms relaxed, at 0 K", "program": "dft", "known_error": "In our tests of r²SCAN on nine mostly stiff crystals without moments, the gap's dE/d ln V was on average 1.0 eV from the measured one and its dE/dP 7 meV per GPa, though a soft crystal's error per GPa can be many times that, and those tests say nothing of a magnet's slopes."}, "notes": ["The slopes leave out spin–orbit coupling, which can change them.", "The remaining notes are on the crystal's structure and ground state.", "In our tests on oxides, the gap in r²SCAN with a U missed measured ones by 0.5 eV on average, and was about as often too wide as too narrow.", "r²SCAN+U can choose the wrong magnetic order, or give one to a crystal that really has none."], "caution": "Some of these results are doubtful; see the notes after them.", "values": {"gap_slope_with_pressure_meV_per_GPa": 5.4, "gap_slope_with_log_volume_eV": -0.46, "least_direct_gap_slope_with_log_volume_eV": -0.61, "log_moment_slope_with_log_volume": 0.5, "hydrostatic_bulk_modulus_GPa": 85.1}, "structure": {"cell": {"a": 5.184, "c": 5.689}, "sites": [["Ba", "1a", 0, 0, 0], ["Cr", "1d", "1/3", "2/3", 0.5], ["Sb", "1f", "2/3", "1/3", 0.5], ["O", "6l", 0.0158, 0.4114, 0.306]], "relaxed_in": "r²SCAN+U (U = 1 eV on Cr)", "starting_structure": "a calculated one from the Alexandria database"}, "ground_state": {"method": "r²SCAN+U", "program": "dft", "energy_above_hull_meV_per_atom": 173, "band_gap_eV": 1.02, "band_gap_with_spin_orbit_eV": 1.01, "magnetic_order": "antiferromagnetic"}, "notes_on_the_results": {"notes": ["With 2% less and more volume (steps of 0.02 in ln V), and the shape and atoms relaxed, in the same magnetic order, the pressure changes by +1.77 and −1.63 GPa, which is a bulk modulus of 85.1 GPa. Each 1% of volume changes a by 0.16% and c by 0.68%.", "The r²SCAN+U gap changes by +9 meV when squeezed and by −9 meV when stretched, so dE/d ln V is −0.46 eV and dE/dP is 5.4 meV per GPa.", "The least direct gap changes by +13 meV when squeezed and by −12 meV when stretched, so its dE/d ln V is −0.61 eV and its dE/dP is 7.2 meV per GPa.", "The integral of the spin density's size, which is 0.17 μB per atom, changes by −0.98% when squeezed and by +1.03% when stretched, so d ln m/d ln V is 0.50.", "A slope of under 1 eV in the volume is within the method's error, so even its sign is unsure."]}, "run_times": {"this_property": ["r²SCAN+U relaxation in a fixed cell, 7 runs (18 atoms, 147 k-points, spin-polarised): from 27 s (2 steps) to 2.4 min (6 steps) on 16 vCPUs, summing to 7.9 min.", "r²SCAN+U single point with band energies, 3 runs (18 atoms, 147 k-points, bands at 42 k-points, spin-polarised): 25 to 33 s each on 16 vCPUs (AMD EPYC), summing to 83 s.", "Together these used 2.5 vCPU-hours."]}}